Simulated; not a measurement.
{"material": "amorphous SiO₂/largely crystalline HfO₂ with an oxide layer of Ca, at 3.6×10¹⁴ cations/cm²", "family": "thinner and thicker dipole layers between amorphous silica and largely crystalline hafnia", "design": {"dopant": "Ca", "codopant": null, "share": 50, "cations": 4}, "added_cations_1e14_per_cm2": {"Ca": 3.63}, "method": "Learned potentials made this structure. NEP89 quenched the two films, and PET-MAD relaxed them, and then, with every mass set to 25 u, melted the middle of the stack at 5000 K, held it at 3200 K for 4.5 ps, cooled it to 1400 K in 9 ps and then to 100 K, and relaxed it. r²SCAN at 500 eV (PAW, Γ point, dipole correction) then relaxed it for up to 12 steps, towards 0.12 eV/Å. Atoms tagged 0 stayed where the potentials put them, and those tagged 2 moved as one body. The undoped stacks' and crystalline oxides' values were calculated beforehand in the DFT code, with the same PAW files. A threshold shift is the vacuum step of a blank, which is the same stack with a layer of HfO₂, less this stack's. The blank's layer has as many cations as this one. What HSE06 adds to the blank is taken from a blank with eight. No cell was tested for whether bonds still join the silica to the hafnia.", "check_against_measurements": "At this dose the method failed its check. With La, Al and Y, mean shifts from the blank were 0.165 V off, where predicting no shift gives 0.166, though the three came out in the measured order. From the stack with no layer, which wasn't the check's zero, they were 0.05 V off. The measured values were interpolated or scaled from other doses, and the other elements and quantities are unchecked at this one. No measured shift was compared for Ca.", "limits": "There is no silicon channel, gate metal or fixed charge, and the layer was put at the interface by hand. The potentials have no explicit long-range electrostatics. PET-MAD's energies favour large dipoles more than r²SCAN's do, so it probably exaggerates differences between layers. The slab's free faces can set its gap. The melt's height is fixed by an assumed volume for each oxide, which the added thickness mostly repeats.", "note": "This is one small glass. Its step scatters from glass to glass by 0.6 to 1.2 V, depending on the layer, so only the mean of many is a prediction. A state's shares are as the DFT code divides it among the atoms, and another division would give other shares.", "zero_of_the_shifts": "The blank only adds HfO₂ to HfO₂, which should shift nothing, yet its vacuum step lies 0.21 ± 0.05 V from that of the stack with no layer, for an unknown cause. So the zero of these shifts is unsure by about that much, and those from the blank were mostly more negative than the measured ones.", "threshold_shift_of_all_cells_V": {"mean": -0.455, "standard_error": 0.08, "cells": 128, "mean_from_the_stack_with_no_layer": -0.241}, "r2SCAN": {"vacuum_step_hafnia_less_silica_eV": 0.125, "slab_gap_eV": 3.932, "highest_filled_state_shares": {"Si": 0.01, "O": 0.94, "Hf": 0.03, "Ca": 0.02}, "lowest_empty_state_shares": {"Si": 0.18, "O": 0.64, "Hf": 0.02, "Ca": 0.16}, "threshold_shift_V": -0.791, "largest_force_left_eV_per_angstrom": 0.078, "dopants": {"Ca": {"effective_coordination_number": 4.05, "oxygen_bond_angstrom": 2.305, "share_of_its_oxygens_on_Si": 0.53, "share_of_its_oxygens_on_Hf": 0.73}}, "Si_O_Si_bridges": 45, "oxygens_on_one_Si": 7, "O_O_bonds": 0}, "structure_from_the_learned_potentials": {"cell_angstrom": [10.5, 10.5, 28.0], "elements": "Si O Si O O O O O O Si O O Si O O O Si O O O Si O O O Si O O O O O Si O Si Si Si Si Si Si O O O O O Si Si O O O Si O O Si O Si Si O O Si O Si O O O O Si O O O O O Si O O O O Hf O O O O Hf O O Hf O Hf Hf O O O O O Hf O Hf O Hf O Hf Hf Hf O Hf O Hf O Hf O Hf O O Hf O O Hf O Hf O O O O O O Hf Hf Hf Hf O O O O Hf O O O O O O O O O Hf O O Ca O Ca Ca Ca O O O", "tags": "11010110011110111000000011111010111100011100100100101001100110111001000112222112122212121111211211121212221122211211221112111221122222221111221211111111", "positions_angstrom": [[0.024, 2.956, 13.562], [9.228, 2.342, 12.763], [9.562, 9.841, 6.713], [8.727, 6.474, 14.657], [8.583, 8.67, 6.105], [1.235, 3.522, 12.562], [2.176, 1.263, 12.228], [3.155, 3.699, 8.269], [9.185, 4.072, 6.009], [4.569, 6.528, 11.11], [2.98, 10.427, 10.183], [1.778, 9.313, 12.453], [6.53, 8.37, 9.725], [2.905, 9.26, 8.001], [5.308, 9.349, 9.278], [5.759, 3.408, 10.055], [3.699, 9.205, 9.382], [1.441, 1.63, 7.704], [7.373, 2.01, 6.188], [2.531, 6.176, 7.718], [7.741, 3.559, 6.64], [5.068, 5.57, 7.998], [2.299, 7.861, 5.778], [6.284, 1.317, 8.46], [2.797, 10.342, 11.783], [1.586, 2.866, 10.068], [8.883, 8.57, 13.069], [3.795, 3.134, 11.754], [7.533, 0.384, 12.693], [8.574, 0.166, 7.73], [7.537, 9.269, 12.488], [7.752, 3.458, 8.295], [4.614, 8.738, 13.29], [6.921, 2.536, 9.345], [5.328, 3.657, 11.601], [7.785, 1.895, 12.156], [7.122, 0.737, 7.203], [2.515, 6.272, 6.101], [0.587, 4.054, 7.724], [4.302, 10.043, 12.35], [5.287, 5.222, 12.043], [3.576, 5.488, 10.188], [2.121, 0.061, 5.8], [1.067, 1.28, 6.135], [9.033, 4.933, 15.164], [4.037, 5.784, 5.624], [10.129, 0.573, 5.801], [3.446, 7.845, 10.207], [3.575, 5.255, 8.553], [0.416, 9.106, 7.225], [3.969, 9.583, 18.554], [7.108, 8.424, 6.804], [7.675, 4.085, 15.312], [5.492, 5.781, 6.438], [1.964, 9.177, 6.675], [7.461, 9.032, 10.873], [6.257, 8.594, 13.277], [1.657, 3.068, 8.44], [7.347, 8.009, 8.364], [2.238, 2.738, 11.559], [0.459, 6.754, 13.194], [6.373, 9.893, 6.645], [5.931, 7.031, 10.4], [4.065, 7.33, 12.524], [9.824, 7.573, 13.986], [0.985, 2.749, 5.426], [1.237, 5.369, 5.553], [7.883, 1.966, 10.528], [6.233, 7.219, 6.172], [6.572, 4.59, 6.112], [0.334, 4.105, 6.123], [9.197, 7.009, 17.157], [10.062, 4.419, 14.048], [2.258, 8.252, 20.753], [0.495, 3.319, 22.568], [4.007, 7.138, 21.04], [5.752, 5.732, 20.554], [0.499, 1.644, 18.79], [9.087, 9.531, 16.928], [7.511, 0.512, 22.505], [5.675, 0.164, 18.419], [4.003, 3.323, 22.567], [0.501, 0.51, 22.511], [4.001, 1.888, 21.042], [2.326, 4.086, 16.694], [0.507, 7.136, 21.047], [9.371, 5.516, 18.466], [7.499, 3.322, 22.564], [9.167, 1.954, 16.951], [7.438, 6.87, 18.982], [0.467, 9.646, 18.651], [0.555, 4.277, 18.609], [9.249, 4.471, 22.142], [7.606, 4.392, 18.338], [5.727, 5.555, 18.368], [2.245, 0.475, 20.557], [9.192, 0.397, 18.414], [3.96, 6.5, 15.405], [7.298, 2.873, 17.075], [2.249, 4.47, 22.142], [2.269, 0.141, 18.423], [5.751, 3.003, 20.747], [0.379, 8.225, 17.203], [3.999, 5.762, 22.508], [0.497, 1.885, 21.04], [4.013, 8.571, 22.568], [7.521, 8.232, 17.426], [0.513, 6.87, 18.954], [5.752, 4.472, 22.136], [7.506, 8.571, 22.566], [5.757, 8.255, 20.745], [4.015, 8.073, 16.651], [2.198, 9.297, 16.756], [9.25, 5.731, 20.561], [2.228, 5.516, 18.392], [7.449, 1.674, 18.842], [9.26, 9.724, 22.138], [9.26, 8.253, 20.753], [9.89, 4.628, 16.52], [1.82, 6.761, 16.852], [6.467, 2.86, 12.514], [0.512, 8.568, 22.574], [6.173, 6.75, 16.789], [3.951, 2.895, 17.362], [0.598, 2.819, 17.058], [7.502, 1.887, 21.036], [5.76, 9.72, 22.137], [5.798, 9.24, 16.862], [2.313, 1.542, 16.904], [5.754, 0.479, 20.554], [7.498, 5.764, 22.514], [7.507, 7.138, 21.041], [4.004, 0.512, 22.51], [2.248, 2.999, 20.756], [9.255, 0.478, 20.55], [2.243, 5.727, 20.558], [7.446, 9.652, 18.846], [3.982, 1.609, 18.929], [4.028, 6.851, 18.57], [3.912, 9.032, 14.701], [0.501, 5.76, 22.519], [2.258, 9.721, 22.142], [5.652, 1.622, 16.923], [9.249, 3.006, 20.748], [1.642, 7.381, 11.519], [0.583, 2.112, 14.816], [1.945, 5.7, 14.913], [1.687, 10.236, 14.711], [5.88, 5.588, 14.883], [0.158, 8.425, 15.096], [5.513, 4.13, 16.783], [3.945, 4.326, 18.758]]}, "structure_after_r2SCAN": {"cell_angstrom": [10.5, 10.5, 28.0], "elements": "Si O Si O O O O O O Si O O Si O O O Si O O O Si O O O Si O O O O O Si O Si Si Si Si Si Si O O O O O Si Si O O O Si O O Si O Si Si O O Si O Si O O O O Si O O O O O Si O O O O Hf O O O O Hf O O Hf O Hf Hf O O O O O Hf O Hf O Hf O Hf Hf Hf O Hf O Hf O Hf O Hf O O Hf O O Hf O Hf O O O O O O Hf Hf Hf Hf O O O O Hf O O O O O O O O O Hf O O Ca O Ca Ca Ca O O O", "tags": "11010110011110111000000011111010111100011100100100101001100110111001000112222112122212121111211211121212221122211211221112111221122222221111221211111111", "positions_angstrom": [[-0.201, 3.055, 13.453], [9.093, 2.316, 12.648], [9.562, 9.841, 6.713], [8.425, 6.575, 14.423], [8.583, 8.67, 6.105], [1.077, 3.584, 12.516], [2.069, 1.311, 12.216], [3.155, 3.699, 8.269], [9.185, 4.072, 6.009], [4.454, 6.609, 11.09], [2.908, 10.516, 10.108], [1.597, 9.364, 12.282], [6.456, 8.386, 9.691], [2.905, 9.26, 8.001], [5.25, 9.357, 9.207], [5.665, 3.456, 9.992], [3.654, 9.255, 9.396], [1.441, 1.63, 7.704], [7.373, 2.01, 6.188], [2.531, 6.176, 7.718], [7.741, 3.559, 6.64], [5.068, 5.57, 7.998], [2.299, 7.861, 5.778], [6.284, 1.317, 8.46], [2.66, 10.395, 11.701], [1.51, 2.899, 10.051], [8.69, 8.725, 12.962], [3.678, 3.195, 11.712], [7.264, 0.468, 12.674], [8.574, 0.166, 7.73], [7.312, 9.366, 12.454], [7.752, 3.458, 8.295], [4.413, 8.808, 13.251], [6.85, 2.574, 9.325], [5.212, 3.72, 11.54], [7.62, 1.937, 12.112], [7.122, 0.737, 7.203], [2.515, 6.272, 6.101], [0.587, 4.054, 7.724], [4.162, 10.066, 12.238], [5.172, 5.278, 12.0], [3.506, 5.54, 10.156], [2.121, 0.061, 5.8], [1.067, 1.28, 6.135], [8.664, 5.033, 14.939], [4.037, 5.784, 5.624], [10.129, 0.573, 5.801], [3.376, 7.908, 10.238], [3.575, 5.255, 8.553], [0.416, 9.106, 7.225], [3.524, 9.752, 18.409], [7.108, 8.424, 6.804], [7.285, 4.227, 15.095], [5.492, 5.781, 6.438], [1.964, 9.177, 6.675], [7.308, 9.117, 10.839], [6.064, 8.679, 13.273], [1.657, 3.068, 8.44], [7.347, 8.009, 8.364], [2.119, 2.791, 11.562], [0.173, 6.838, 12.994], [6.373, 9.893, 6.645], [5.84, 7.058, 10.366], [3.964, 7.36, 12.521], [9.559, 7.648, 13.824], [0.985, 2.749, 5.426], [1.237, 5.369, 5.553], [7.776, 1.98, 10.497], [6.233, 7.219, 6.172], [6.572, 4.59, 6.112], [0.334, 4.105, 6.123], [8.765, 7.166, 16.952], [9.699, 4.496, 13.825], [1.803, 8.443, 20.558], [0.04, 3.51, 22.374], [3.552, 7.329, 20.845], [5.297, 5.923, 20.36], [0.051, 1.825, 18.608], [8.68, 9.692, 16.72], [7.056, 0.703, 22.31], [5.232, 0.334, 18.238], [3.548, 3.514, 22.372], [0.046, 0.701, 22.316], [3.545, 2.078, 20.847], [1.893, 4.27, 16.533], [0.052, 7.327, 20.852], [8.932, 5.685, 18.274], [7.043, 3.512, 22.37], [8.737, 2.127, 16.754], [6.992, 7.05, 18.784], [0.023, 9.832, 18.477], [0.111, 4.457, 18.437], [8.794, 4.662, 21.947], [7.179, 4.568, 18.12], [5.31, 5.727, 18.179], [1.79, 0.666, 20.362], [8.754, 0.566, 18.215], [3.54, 6.64, 15.263], [6.86, 3.03, 16.882], [1.793, 4.661, 21.947], [1.84, 0.32, 18.255], [5.295, 3.194, 20.552], [-0.044, 8.387, 17.065], [3.544, 5.953, 22.313], [0.041, 2.076, 20.845], [3.558, 8.762, 22.374], [7.09, 8.408, 17.236], [0.058, 7.046, 18.759], [5.296, 4.663, 21.941], [7.051, 8.762, 22.371], [5.302, 8.446, 20.55], [3.563, 8.2, 16.535], [1.776, 9.486, 16.589], [8.794, 5.922, 20.366], [1.803, 5.669, 18.241], [6.997, 1.86, 18.637], [8.804, 9.914, 21.943], [8.805, 8.444, 20.558], [9.509, 4.791, 16.305], [1.478, 6.974, 16.744], [6.334, 2.927, 12.446], [0.056, 8.759, 22.379], [5.754, 6.914, 16.596], [3.524, 3.066, 17.178], [0.176, 2.982, 16.9], [7.047, 2.078, 20.841], [5.304, 9.911, 21.942], [5.346, 9.397, 16.726], [1.9, 1.722, 16.75], [5.299, 0.67, 20.36], [7.042, 5.955, 22.319], [7.051, 7.329, 20.846], [3.548, 0.703, 22.315], [1.793, 3.19, 20.562], [8.8, 0.669, 20.355], [1.788, 5.918, 20.364], [7.03, 9.841, 18.643], [3.551, 1.785, 18.74], [3.618, 7.022, 18.414], [3.605, 9.168, 14.578], [0.046, 5.951, 22.324], [1.803, 9.912, 21.947], [5.211, 1.784, 16.724], [8.794, 3.196, 20.553], [1.391, 7.439, 11.36], [0.297, 2.244, 14.734], [1.54, 5.876, 14.836], [1.358, 10.361, 14.561], [5.463, 5.733, 14.721], [-0.114, 8.465, 14.947], [5.092, 4.298, 16.584], [3.527, 4.495, 18.573]]}, "run_times": ["melt and quench of 2 cells with the learned potential PET-MAD, 64 runs (152 atoms): 1,801 to 5,402 s each on 4 vCPUs (AMD EPYC, Intel Xeon).", "r²SCAN relaxation, 128 runs (152 atoms): 85 to 883 s each on 16 vCPUs (AMD EPYC, Intel Xeon).", "HSE06 single point, 4 runs (152 atoms): 352 to 643 s each on 16 vCPUs (AMD EPYC, Intel Xeon)."]}